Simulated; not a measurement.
{"formula": "AgInS2", "space_group": "R-3m", "property": "Seebeck coefficient against doping and temperature", "of": {"carriers": "electrons"}, "method": {"name": "Boltzmann equation at a constant relaxation time, on HSE06's bands with spin–orbit coupling, as our own script fitted them to its levels and r²SCAN's", "program": "The DFT code and BoltzTraP2 26.3.1", "known_error": "In our tests on 16 doped crystals with gaps under 1 eV in r²SCAN, it missed 66 measured coefficients by 20 μV/K in the median, and nine in ten by under 70."}, "notes": ["BoltzTraP2 interpolated the bands from 512 k-points that symmetry leaves distinct, and misses further points near the edges by about 1 meV.", "Each mass is that of one parabolic band with as many electrons and the same conductivity or Seebeck coefficient. Those are of the electrons alone, and count the undoped crystal's own among them.", "The values without an axis are for grains of all orientations side by side.", "While one sign of carrier conducts, the coefficient depends on how the relaxation time changes with energy, and not on its length. The second set of values has scattering in proportion to the density of states, which in doped crystals missed measurements by more, nearly always falling short, and sometimes had the wrong sign.", "The highest power factor is sought among the dopings of 10¹⁷ to 10²¹ per cm³ that give the coefficient the carriers' own sign, and leave the Fermi level within 0.5 eV of the gap.", "Doping only moves the Fermi level in the static crystal's bands, which is crude at 10²¹ per cm³. Phonon drag and polarons are left out, and whether the crystal can be so doped or so heated isn't calculated.", "The remaining notes are on the crystal's structure and ground state.", "The measured crystal that matches it was made under high pressure, and may be only metastable at normal pressure.", "A real form can lie above another if it is made at high pressure or temperature. DFT can also misrank two forms, as r²SCAN puts rutile above anatase, and hcp Co above bcc.", "r²SCAN puts Cu's and Ag's filled d levels too high, so such a compound's gap is typically 0.6 to 1.1 eV too narrow, and can close."], "caution": "Some of these results are doubtful; see the notes after them.", "structure": {"cell": {"a": 3.787, "c": 19.266}, "sites": [["Ag", "3a", 0, 0, 0], ["In", "3b", 0, 0, 0.5], ["S", "6c", 0, 0, 0.2442]], "relaxed_in": "r²SCAN", "starting_structure": "a calculated one from the Materials Project"}, "values": {"net_doping_per_cm3": [1e+18, 1e+19, 1e+20, 1e+21], "seebeck_coefficient_microvolt_per_K": {"300 K": [-446, -252, -89, null], "600 K": [-532, -336, -152, null], "900 K": [-313, -380, -196, null]}, "seebeck_coefficient_with_scattering_by_density_of_states_microvolt_per_K": {"300 K": [-401, -211, -64, null], "600 K": [-490, -294, -118, null], "900 K": [-484, -343, -158, null]}, "seebeck_coefficient_by_axis_microvolt_per_K": {"a": {"300 K": [-445, -251, -89, null], "600 K": [-531, -335, -152, null], "900 K": [-362, -380, -196, null]}, "c": {"300 K": [-447, -253, -90, null], "600 K": [-533, -337, -154, null], "900 K": [-205, -377, -198, null]}}, "conductivity_over_relaxation_time_1e18_per_ohm_m_s": {"300 K": [0.092, 0.93, 9.2, null], "600 K": [0.092, 0.92, 9.2, null], "900 K": [0.16, 0.93, 9.1, null]}, "conductivity_over_relaxation_time_by_axis_1e18_per_ohm_m_s": {"a": {"300 K": [0.1, 1.0, 10, null], "600 K": [0.1, 1.0, 9.9, null], "900 K": [0.17, 1.0, 9.8, null]}, "c": {"300 K": [0.076, 0.77, 7.8, null], "600 K": [0.077, 0.77, 7.7, null], "900 K": [0.15, 0.78, 7.7, null]}}, "undoped_seebeck_coefficient_microvolt_per_K": {"600 K": -112, "900 K": -67}, "undoped_seebeck_coefficient_with_scattering_by_density_of_states_microvolt_per_K": {"600 K": -716, "900 K": -490}, "undoped_seebeck_coefficient_by_axis_microvolt_per_K": {"a": {"600 K": -248, "900 K": -154}, "c": {"600 K": 134, "900 K": 95}}, "undoped_conductivity_over_relaxation_time_1e18_per_ohm_m_s": {"600 K": 0.0041, "900 K": 0.13}, "undoped_conductivity_over_relaxation_time_by_axis_1e18_per_ohm_m_s": {"a": {"600 K": 0.004, "900 K": 0.12}, "c": {"600 K": 0.0044, "900 K": 0.13}}, "undoped_carriers_of_each_sign_per_cm3": {"600 K": 2.7e+16, "900 K": 8.6e+17}, "fermi_level_above_the_conduction_band_bottom_eV": {"300 K": [-0.07, 0.0, 0.11, null], "600 K": [-0.19, -0.07, 0.09, null], "900 K": [-0.3, -0.15, 0.06, null]}, "conductivity_mass_in_electron_masses": {"300 K": [0.3, 0.3, 0.3, null], "600 K": [0.31, 0.31, 0.31, null], "900 K": [0.31, 0.31, 0.31, null]}, "seebeck_mass_in_electron_masses": {"300 K": [0.69, 0.69, 0.68, null], "600 K": [0.68, 0.68, 0.67, null], "900 K": [0.67, 0.67, 0.67, null]}, "highest_power_factor_over_relaxation_time_1e10_W_per_m_K2_s": {"300 K": 7.9, "600 K": 21, "900 K": 38}, "doping_at_that_power_factor_per_cm3": {"300 K": 5e+19, "600 K": 1e+20, "900 K": 2e+20}, "seebeck_coefficient_at_that_power_factor_microvolt_per_K": {"300 K": -135, "600 K": -136, "900 K": -138}, "gap_of_these_bands_eV": 0.9}, "ground_state": {"method": "r²SCAN", "program": "dft", "energy_above_hull_meV_per_atom": 44, "magnetic_order": "none"}, "notes_on_the_results": {"notes": ["The bands are r²SCAN's, corrected by a fit to HSE06's own levels at 64 k-points. Near the edges the fit misses a point that is left out of it by about 1 meV, on average.", "The bands have a gap of 0.90 eV, against a gap of 0.40 eV in r²SCAN with spin–orbit coupling.", "Within 0.3 eV of their bottom, the conduction bands have minima at the zone-boundary point k = (0, 0.5, 1) (3 valleys). Here k is in the reciprocal axes of the conventional cell. Valleys with a barrier of under 15 meV between them count as one.", "The undoped crystal's own electrons and holes change the coefficient by 10 μV/K or more up to 10¹⁸ per cm³ at 900 K, and the second set's often at heavier doping and lower temperature too. Those values hang on the gap, and on giving electrons and holes the same relaxation time.", "The undoped values hang on the gap, and the coefficient above all on the assumption that electrons and holes have the same relaxation time. At 600 K they hold only for a perfect crystal, since a real one's defects can outnumber so few carriers. At 300 K the gap is too wide for the sums to give them.", "A null Seebeck coefficient at one doping is where the Fermi level would lie over 0.5 eV beyond the gap, which wasn't calculated.", "The remaining notes are on the crystal's structure and ground state.", "The crystal lies 44 meV per atom above another structure of this formula, a measured one (COD 1509402) in space group I-42d."]}, "run_times": {"this_property": ["r²SCAN+SOC single point with band energies, 3 runs (4 atoms, 256 k-points): from 9 s (bands at 12 k-points) to 17 s (bands at 58 k-points) on 4 vCPUs (AMD EPYC), summing to 37 s.", "r²SCAN+SOC single point with band energies, 2 runs (4 atoms, 256 k-points): 14 s (bands at 240 k-points) and 14 s (bands at 264 k-points) on 16 vCPUs (AMD EPYC).", "Gaussian-process model of a hybrid's correction to the bands, 3 runs: 1 to 2 s each on 4 vCPUs (Intel Xeon), summing to 4 s.", "HSE06+SOC single point with band energies, 2 runs (4 atoms, 108 k-points, light settings): 39 s (bands at 28 k-points) and 53 s (bands at 20 k-points) on 16 vCPUs.", "BoltzTraP2, band interpolation and Boltzmann transport (4 atoms, 5 bands, 512 irreducible k-points): 8 s on 4 vCPUs (Intel Xeon).", "BoltzTraP2, band interpolation and search for valleys (4 atoms, 5 bands, 512 irreducible k-points): 5 s on 4 vCPUs (Intel Xeon).", "Together these used 36 vCPU-minutes."]}}